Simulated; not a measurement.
{"property": "binding of a point defect to a dislocation", "host": "GaP", "host_structure": "zinc-blende", "dislocation": "30° Shockley partial", "burgers_vector": "1/6⟨112⟩, 2.23 Å long", "line": "⟨110⟩", "glide_plane": "{111}", "core": "P core", "form": "glide set, with its core atoms paired along the line", "defect": "Ga vacancy", "series": ["Substitutes for Ga, and its vacancy, at the 30° Shockley partial (P core) in GaP, by defect", "Ga vacancy at the dislocations of GaP, by dislocation"], "definition": "The defect's energy in the perfect crystal less that at its best place found at the core, each over the same cell without it, so that a positive value means attraction. The defect is defined by the atoms added and removed, and may take any shape. The main value has the Fermi level at the middle of each method's own gap, and on each side the charge that HSE06 makes stable there, among those found. The cores' own bands keep their filling.", "cell": "A periodic cell of 576 atoms, 15.4 Å long along the line, has two straight dislocations of opposite sign, joined by a ribbon of intrinsic stacking fault. Each lies 19 Å from the nearest other, and the cell was strained to cancel its mean stress, except along the line. The two cores are chemically unlike, and can carry opposite charges, which shifts each one's electrostatic potential. One dislocation takes the defect.", "method": "Plane-wave PAW DFT in our DFT code, at 0 K, with no vibrations or spin–orbit coupling. Every run has a cutoff of 330 eV (the middle of its fade, and below the program's default for many elements) and Gaussian smearing of 0.01 eV. r²SCAN relaxed the structures, at its own lattice. The values in HSE06 and a dielectric-dependent r²SCAN hybrid (10.7% exact exchange, which is 1/ε∞ in r²SCAN) are single points on those. Each supercell's energy follows our DFT code's search for lower electronic states, magnetic ones included. The reference is a perfect supercell of 576 atoms with the same length along the line. Forces are under 0.02 eV/Å, at the k-point (¼, ¼, ¼). Charged cells have Kumagai and Oba's correction, with r²SCAN's static permittivity (a mean of 11.4), and the two cells are aligned by the potential at the atoms farthest from the cores. A charge counts only where our own test finds its carriers bound to the defect, and not spread through the cell or along a core. A carrier that only a hybrid's own relaxation would trap is missed.", "search": "At the core the learned potential PET-MAD made 67 relaxations, from unlike sites and from random leaps. At each charge of the main search another learned potential relaxed 47 starts. In 152 more in all, a neighbour had filled the vacancy. DFT relaxed 37 structures: the lowest of those and some sites picked for their strain or bonding, and at other charges its own lowest and some with a bond opened. The perfect crystal was searched likewise, with 22 in DFT.", "known_errors": "This kind of calculation missed its small check against measurements. In Si, r²SCAN binds neutral O 44% and neutral B 90% more strongly than measured, and neutral Au 53% more weakly, though measurements average over sites. A weaker check of sites, mostly against images of nitride alloys, passed with 9 of 10: in eight cases in GaN, AlN and diamond (four from one experiment) r²SCAN puts the solute on the observed side of the core, as its size alone would, and in GaN it picks the dislocation that gathers more Al, but not the one that gathers more Mg. Binding energies in other hosts, and the charge levels, are unchecked. In 15 repeats, a cell with 1.8 times the atoms changed r²SCAN's binding by 0.025 eV (3%) on average, and by up to 0.08 eV (20%) for a charged dopant in GaAs. In 5, a longer line changed it by 0.016 eV (1%) on average. In 29 random cases, two searches from different seeds, one twice as wide and neither with exchanges of atoms, gave main values within 0.05 eV in 25. For a vacancy and an interstitial in SiC they differed by 0.6 and 0.7 eV (19 and 66%). In 6 cases the energy at some charge differed by over 0.1 eV, so the other charges and the levels are less sure. On 67 bindings in 14 semiconductors, r²SCAN in VASP differed by 0.024 eV (2%) on average, and at most by 0.18 eV (43%), for Cu in InP. That leaves out five in which VASP ended in another spin state, and those in which it gave no value. In 58 tests of r²SCAN, PBEsol and RPBE on small cells, these settings gave forces within 0.5% of those at 600 eV with the default cores.", "doubts": ["A charged defect's binding here includes the electrostatic potential of a charged line, which depends on the distance to the other core, and in a real crystal on its screening."], "charge": {"at_the_core": -1, "in_the_perfect_crystal": -2}, "binding_energy_eV": {"r²SCAN": 1.14, "HSE06": 1.42, "dielectric-dependent r²SCAN hybrid": 1.19}, "agreement": "All find attraction. They span 0.28 eV, or 22% of their mean size.", "by_charge": {"+3": {"r²SCAN at the core": "changes the other dislocation's bonds, probably by passing carriers to it", "r²SCAN in the perfect crystal": "1 P + 3 Ga at 2.30–2.83 Å from the defect's middle, 0.0 μB"}, "+2": {"r²SCAN at the core": "not calculated", "r²SCAN in the perfect crystal": "1 P + 3 Ga at 2.32–2.56 Å from the defect's middle, 1.0 μB"}, "+1": {"r²SCAN at the core": "1 Ga + 2 P at 2.26–2.31 Å from the defect's middle, 0.0 μB", "r²SCAN in the perfect crystal": "2 Ga + 1 P at 1.96–2.37 Å from the defect's middle, 0.0 μB", "binding_eV": {"r²SCAN": 1.27, "HSE06": 1.23}}, "0": {"r²SCAN at the core": "2 Ga + 2 P at 1.89–2.40 Å from the defect's middle, 1.0 μB", "r²SCAN in the perfect crystal": "3 Ga + 1 P at 1.92–2.35 Å from the defect's middle, 1.0 μB", "binding_eV": {"r²SCAN": 1.53}}, "−1": {"r²SCAN at the core": "2 Ga + 2 P at 1.32–2.44 Å from the defect's middle, 0.0 μB", "r²SCAN in the perfect crystal": "4 P at 2.20–2.24 Å from the defect's middle, 0.0 μB", "binding_eV": {"r²SCAN": 1.48, "HSE06": 1.81}}, "−2": {"r²SCAN at the core": "4 P at 2.25–2.35 Å from the defect's middle, 1.0 μB", "r²SCAN in the perfect crystal": "4 P at 2.15–2.33 Å from the defect's middle, 1.0 μB", "binding_eV": {"r²SCAN": 1.36, "HSE06": 1.4}}, "−3": {"r²SCAN at the core": "4 P at 2.16–2.39 Å from the defect's middle, 0.0 μB", "r²SCAN in the perfect crystal": "4 P at 2.14–2.15 Å from the defect's middle, 0.0 μB", "binding_eV": {"r²SCAN": 1.27, "HSE06": 1.3}}}, "charge_levels": {"about": "Transitions between the charges that count, in eV above the perfect crystal's valence edge, so with no shallow, hydrogen-like ones. HSE06 has only the charges that r²SCAN makes stable, or nearly so, in or near its gap, at the core or in the crystal. The core's are given only within the window in which the clean core stays neutral, as judged by the clean array's bands and by opening a bond to trap two carriers.", "r²SCAN": {"crystal's_gap": 1.85, "in_the_perfect_crystal": {"+3/+1": 0.11, "+1/−2": 0.65, "−2/−3": 0.9}, "window": [0.29, 1.0], "at_the_core": {"+1/−1": 0.58, "−1/−2": 0.71}, "binding_eV_with_the_Fermi_level_at_the_window's_ends": [1.27, 1.27]}, "HSE06": {"crystal's_gap": 2.23, "in_the_perfect_crystal": {"+3/+1": 0.37, "+1/−2": 1.01, "−2/−3": 1.12}, "window": [0.36, 1.34], "at_the_core": {"+1/−1": 0.87, "−1/−2": 1.14, "−2/−3": 1.22}, "binding_eV_with_the_Fermi_level_at_the_window's_ends": [1.2, 1.3]}}, "by_place": {"about": "r²SCAN's binding at each unlike place that it relaxed, with the charge −3 there and in the perfect crystal. A vacancy that hopped has no volume here.", "columns": ["x from the core's middle (Å)", "y", "the clean site's volume (% over the crystal's)", "nearest atoms", "binding (eV)"], "rows": [[1.8, 0.2, 9.5, "4 P at 2.16–2.39 Å from the defect's middle", 1.27], [-2.2, 0.2, 8.9, "4 P at 2.21–2.36 Å from the defect's middle", 1.21], [1.9, 0.2, -0.3, "4 P at 2.04–2.25 Å from the defect's middle", 0.92], [-0.4, -0.7, null, "2 P + 2 Ga at 2.05–2.51 Å from the defect's middle", 0.44], [-0.2, -0.7, null, "1 P + 2 Ga at 1.06–2.51 Å from the defect's middle", 0.3], [-8.6, 9.7, 0.2, "4 P at 2.14–2.16 Å from the defect's middle", -0.02, "between the dislocations"], [0.2, -0.7, null, "2 Ga + 2 P at 0.98–2.61 Å from the defect's middle", -0.28]]}, "structures_in_r²SCAN": {"about": "Of the main states. Atoms are given in Å from the middle of the defect, with z along the line, and at the core y normal to {111}. The crystal's nearest neighbours are 2.36 Å apart.", "clean_core": {"period_ang": 7.71, "in_7.71_ang_of_line": {"rings_of_3_4_5_or_7_atoms": {"5": 3}, "atoms_without_their_four_usual_neighbours": {"P bonded to 3 Ga and 1 P": 2}}, "shortest_and_longest_bonds_ang": {"Ga–P": [2.31, 2.46], "P–P": [2.26, 2.26]}, "least_and_greatest_bond_angle_deg": [90, 126]}, "at_the_core": {"ang_from_the_core's_middle": 0.7, "side": "the extra half-plane's (compressed)", "nearest_atoms": "2 Ga + 2 P at 1.32–2.44 Å from the defect's middle", "moment_added_to_the_cell_muB": 0.0, "charge_correction_eV": 0.06, "shape": "An atom of the other element has filled the vacancy, which leaves an antisite and a vacancy of that element.", "atoms": ["Ga 1.03 0.82 0.15", "Ga -1.57 0.90 1.05", "P -0.07 0.03 -2.42", "P -0.17 -2.30 0.79", "P -3.15 0.14 -0.72", "P 2.90 0.16 -1.43", "P 0.87 -3.17 -1.02", "P 2.64 0.10 2.23", "P 1.50 3.22 -0.09", "Ga -2.15 0.92 -2.70", "Ga -0.19 -2.22 -2.95", "P -2.24 -3.13 0.93", "Ga 3.05 -2.18 -1.31", "Ga 1.81 0.90 -3.45", "P -1.84 3.28 1.52", "Ga -3.36 -2.21 -0.95", "P 0.82 -3.10 2.63", "P -3.05 0.16 2.94"]}, "in_the_perfect_crystal": {"nearest_atoms": "4 P at 2.15–2.33 Å from the defect's middle", "ang_off_its_site": 0.0, "host_atoms_that_moved_over_0.3_bonds": 0, "moment_added_to_the_cell_muB": 1.0, "charge_correction_eV": 0.26, "atoms": ["P 0.02 2.15 -0.04", "P -2.02 -0.74 -0.04", "P 1.04 -0.73 1.75", "P 1.09 -0.77 -1.91", "Ga -1.05 3.08 1.81", "Ga -3.26 -0.04 1.81", "Ga 0.06 -0.04 3.74", "Ga 3.23 -0.04 1.95", "Ga 1.11 -3.04 1.95", "Ga 2.12 3.13 0.00", "Ga -3.30 -0.04 -1.84", "Ga -2.25 -3.04 0.00", "Ga -1.06 3.13 -1.84", "Ga 1.08 -3.11 -1.89", "Ga 3.30 0.02 -1.89", "Ga -0.02 0.01 -3.82"]}}, "run_times": ["r²SCAN relaxation of the host alone in the dipole's cell, with a search for lower electronic states, in our DFT code (576 atoms): 46 s on one H200.", "a search of a defect's sites and shapes, with the learned potential PET-MAD, 2 runs (576 atoms): 156 to 243 s each on 16 vCPUs (AMD EPYC).", "r²SCAN relaxation of the defect in the dipole's cell, with a search for lower electronic states, in our DFT code, 37 runs (575 atoms): 43 to 344 s each on one H100.", "relaxations with a learned potential, and not DFT, 23 runs (575 atoms): 3 to 21 s each on one shared H100.", "HSE06 single point of the defect in the dipole's cell, with a search for lower electronic states, in our DFT code, 4 runs (575 atoms): 87 to 100 s each on one H100.", "HSE06 single point of the host alone in the dipole's cell, with a search for lower electronic states, in our DFT code (576 atoms): 86 s on one H100.", "r²SCAN relaxation of carriers that the clean core traps, in the dipole's cell, with a search for lower electronic states, in our DFT code, 2 runs (576 atoms): 45 to 58 s each on one H200.", "HSE06 single point of carriers that the clean core traps, in the dipole's cell, with a search for lower electronic states, in our DFT code (576 atoms): 82 s on one H200.", "dielectric-dependent r²SCAN hybrid single point of the defect in the dipole's cell, with a search for lower electronic states, in our DFT code (575 atoms): 116 s on one H100.", "dielectric-dependent r²SCAN hybrid single point of the host alone in the dipole's cell, with a search for lower electronic states, in our DFT code (576 atoms): 116 s on one H200.", "r²SCAN relaxation of the host alone in the perfect supercell, with a search for lower electronic states, in our DFT code (576 atoms): 35 s on one H200.", "r²SCAN relaxation of the defect in the perfect supercell, with a search for lower electronic states, in our DFT code, 22 runs (575 atoms): 43 to 297 s each on one H100.", "HSE06 single point of the defect in the perfect supercell, with a search for lower electronic states, in our DFT code, 5 runs (575 atoms): 87 to 127 s each on one H100.", "HSE06 single point of the host alone in the perfect supercell, with a search for lower electronic states, in our DFT code (576 atoms): 79 s on one H200.", "dielectric-dependent r²SCAN hybrid single point of the defect in the perfect supercell, with a search for lower electronic states, in our DFT code (575 atoms): 131 s on one H100.", "dielectric-dependent r²SCAN hybrid single point of the host alone in the perfect supercell, with a search for lower electronic states, in our DFT code (576 atoms): 112 s on one H200."]}